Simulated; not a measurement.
{"formula": "HoCoO3", "space_group": "Pnma", "property": "the band gap in LAK, TASK, mTASK or HLE17, semilocal stand-ins for a hybrid", "method": {"name": "a meta-GGA made for gaps, starting from the crystal as relaxed in r²SCAN+U (U = 2.3 eV on Co)", "program": "VASP 6.6.1", "settings": {"functional": "HLE17"}, "run_in": "HLE17", "in_general": "Each meta-GGA is self-consistent on the ground state's structure and magnetic order, without spin–orbit coupling. Against measured gaps, our mean signed errors for s–p semiconductors and for insulators over 4.5 eV were: TASK +0.1 and −0.5 eV, mTASK +0.4 and +0.5, LAK −0.2 and −2.4, HLE17 −0.3 and −1.7, and r²SCAN −0.6 and −2.5. All were low for oxides with empty d shells, and TASK averaged −0.7 in oxides and fluorides. VASP gives the levels, and our own scripts find the band edges. Any check in GPAW calls Libxc through a wrapper of our own for LAK and HLE17, and makes some of its PAW files afresh.", "caveats": ["HLE17's authors scaled its exchange and correlation empirically, partly to match semiconductors' measured band gaps, and this crystal may have been among those used.", "Our PAW files hold the 4f electrons of Ho in the core, as those of a trivalent ion, so its 4f moments and levels are left out unless a method treats that shell by name."]}, "values": {"band_gap_in_HLE17_in_eV": 1.09, "excess_of_the_least_direct_gap_over_the_band_gap_in_HLE17_in_eV": 0}, "structure": {"cell": {"a": 5.403, "b": 7.334, "c": 5.105}, "sites": [["Ho", "4c", 0.0714, 0.25, 0.4805], ["Co", "4a", 0, 0, 0], ["O", "4c", 0.4725, 0.25, 0.6], ["O", "8d", 0.1991, 0.5503, 0.6935]], "relaxed_in": "r²SCAN+U (U = 2.3 eV on Co)", "starting_structure": "a measured one from the Crystallography Open Database"}, "notes_on_the_results": {"notes": ["Band gap in HLE17, by VASP, on the structure that r²SCAN+U gave: 1.09 eV, direct, at Γ.", "Band gap in r²SCAN+U itself, by our DFT code in the ground state: 1.94 eV, indirect, from the zone-boundary point k = (0.5, 0, 0.5) to Γ. Here k is in the reciprocal axes of the conventional cell."]}, "run_times": {"this_calculation": ["VASP, HLE17 ground state and band-edge search (20 atoms, 54 k-points): 14 min on 16 vCPUs (AMD EPYC)."]}}